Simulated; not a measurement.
{"formula": "BaLa3Te4", "space_group": "Cmmm", "property": "plasma frequency and Fermi velocity", "method": {"name": "r²SCAN+rVV10", "program": "The DFT code and BoltzTraP2 26.3.1", "known_error": "In our tests on 28 metals, its plasma frequencies missed the measured ones by 13% in the median and were mostly too high, most of all in the magnets Fe and FeSn, at 1.7 and 2.6 times the measured."}, "notes": ["BoltzTraP2 interpolated the bands from 6315 irreducible k-points. The sums over the Fermi surface are at 300 K, without spin–orbit coupling. The plasma frequency is Drude's, unscreened. All electrons are taken to have one mean free path λ, which isn't calculated. Correlations that make electrons heavier are left out."], "structure": {"cell": {"a": 9.364, "b": 13.155, "c": 4.62}, "sites": [["Ba", "2a", 0, 0, 0], ["La", "2b", 0.5, 0, 0], ["La", "4f", 0.25, 0.25, 0.5], ["Te", "4h", 0.2614, 0, 0.5], ["Te", "4i", 0, 0.2553, 0]], "relaxed_in": "r²SCAN+rVV10", "starting_structure": "a calculated one from the Alexandria database"}, "values": {"plasma_frequency_eV": 3.8, "rms_fermi_velocity_1e5_m_per_s": 5.89, "resistivity_times_mean_free_path_1e-16_ohm_m2": 21.0, "lowest_plasma_frequency_eV": 3.69, "highest_plasma_frequency_eV": 3.86, "resistivity_times_mean_free_path_along_best_axis_1e-16_ohm_m2": 20.4, "resistivity_times_mean_free_path_along_worst_axis_1e-16_ohm_m2": 22.3}, "ground_state": {"method": "r²SCAN+rVV10", "program": "dft", "energy_above_hull_meV_per_atom": 33, "magnetic_order": "none"}, "notes_on_the_results": {"notes": ["The plasma frequency is 3.86 eV along c, 3.84 along a and 3.69 along b, with a root mean square of 3.80. On their own k-mesh, these sums have 0.57 states per eV and atom at the Fermi level.", "The resistivity times λ is 20.4 × 10⁻¹⁶ Ω m² along c, 20.4 along a and 22.3 along b, with a harmonic mean of 21.0."]}, "run_times": {"this_property": ["r²SCAN+rVV10 single point with band energies, 14 runs (8 atoms, 144 k-points): from 10 s (bands at 54 k-points) to 62 s (bands at 2,105 k-points) on 16 vCPUs (AMD EPYC), summing to 7.2 min.", "BoltzTraP2, band interpolation and Boltzmann transport, 5 runs (8 atoms, 4 bands): from 4 s (336 irreducible k-points) to 38 s (2,289 irreducible k-points) on 4 vCPUs (AMD EPYC), summing to 60 s.", "BoltzTraP2, band interpolation and Boltzmann transport (8 atoms, 4 bands, 6,315 irreducible k-points): 2.0 min on 32 vCPUs (AMD EPYC).", "Together these used 3.0 vCPU-hours."]}}